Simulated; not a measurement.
{"formula": "Ce2AmBi3", "space_group": "P-3m1", "property": "band gap", "method": {"name": "HSE06, without phonons or spin–orbit coupling", "program": "dft", "known_error": "In our tests HSE06 closed several narrow gaps, of up to 0.3 eV, and an optical one of 0.75 eV. A zero can also be false where the real crystal has a lower symmetry."}, "notes": ["The remaining notes are on the crystal's structure and ground state.", "Nearly all the compounds of Am from which the hull is built are copies of like elements' compounds, so a missing competing phase is likelier than usual.", "r²SCAN leaves the 4f electron of trivalent Ce at the Fermi level, which can make an insulator a metal. A partly filled 4f shell has several states in r²SCAN, and a calculation can end in one that is up to 0.1 eV per atom above the lowest.", "A partly filled 5f shell has several states in r²SCAN, and a calculation can end in one that is up to 0.1 eV per atom above the lowest, with another gap and another ranking of the magnetic orders. In our tests, r²SCAN's volumes for metals with moments on americium ran from 4 to 15% too large. In our tests against measurement, r²SCAN bound trivalent americium too weakly, by about 0.8 eV for each Am atom, and tetravalent by 0.4. So it can make americium divalent where it really isn't.", "The ground state's moments on americium are the spins alone, without the orbital moments that spin–orbit coupling brings. In trivalent americium, the usual kind, the orbital moment cancels the spin, so americium may really have no moment.", "DFT can miss strong correlation in the 5f bands of americium, so the real states at the Fermi level may be quite different.", "r²SCAN+rVV10 can give a metal moments that are too large, or that the real one lacks, and can choose the wrong order."], "caution": "The crystal's structure or ground state is in some doubt; see the notes after the results.", "structure": {"cell": {"a": 4.606, "c": 11.307}, "sites": [["Ce", "2d", "1/3", "2/3", 0.3314], ["Am", "1a", 0, 0, 0], ["Bi", "1b", 0, 0, 0.5], ["Bi", "2d", "1/3", "2/3", 0.8348]], "relaxed_in": "r²SCAN+rVV10", "starting_structure": "a guess, made by putting other elements into another crystal's structure, with its cell estimated from like compounds, by learned potentials and a fit to DFT's volumes"}, "values": {"band_gap_eV": 0.0}, "ground_state": {"method": "r²SCAN+rVV10", "program": "dft", "energy_above_hull_meV_per_atom": 33, "band_gap_eV": 0.0, "band_gap_with_spin_orbit_eV": 0.0, "magnetic_order": "ferromagnetic", "kind_of_order_is_decided_in_this_method": false}, "notes_on_the_results": {"notes": ["Neither spin has a gap at the Fermi level in HSE06.", "The remaining notes are on the crystal's structure and ground state.", "The magnetic order is undecided, since the lowest states are too close to rank with confidence."]}, "run_times": {"this_property": ["HSE06 single point with band energies, with its SCF unconverged, 2 runs (6 atoms, 72 k-points, bands at 3 k-points, spin-polarised): 51 s to 1.9 min each on 16 vCPUs (Intel Xeon).", "PBEsol+U single point, 3 runs (6 atoms, 36 k-points, spin-polarised): 12 to 30 s each on 4 vCPUs (Intel Xeon), summing to 56 s.", "PBEsol+U search for the lowest filling of the orbitals (6 atoms, 36 k-points, spin-polarised, light settings): 82 s on 4 vCPUs (Intel Xeon).", "HSE06 single point with band energies (6 atoms, 72 k-points, bands at 3 k-points, spin-polarised): 3.1 min on 16 vCPUs (Intel Xeon).", "Together these used 1.7 vCPU-hours."]}}